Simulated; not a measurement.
{"formula": "Ca2Rh4ZnGa3", "space_group": "P-4m2", "property": "orbital make-up of the electronic states", "method": {"name": "r²SCAN, with Löwdin's projections of the states", "program": "our DFT code", "known_error": "In our tests on 61 crystals, our DFT code and VASP agreed within 0.05 eV on a centre and 1 point on a share nine times in ten, but another choice of orbitals often changes a share by 10 to 60% of itself, and typically moves a centre by 0.1 eV, or by 0.3 for an early metal's d and 0.7 for a metal's p."}, "notes": ["Our DFT code projects the states on free atoms' orbitals, made orthogonal by Löwdin's method, and our own script averages over energy, so counts and shares are approximate.", "A shell's centre is the mean energy of the middle 80% of its filled states, over all its element's atoms, and its marks are the means around their 10% and 90% points. Its count includes its share of the bonds, so a formally empty shell has one too.", "In our tests against measurement (in arXiv:1505.05245 and arXiv:2007.11150), r²SCAN put the d states of Zn and Cd 1.6 to 3.2 eV too high.", "Energies are from the Fermi level, and states are counted down to −12 eV, or −17 for Zn 3d, Ga 4s and Ga 4p. A shell may have gaps between its marks, so its centre is a mean and needn't be a level. Weight in a distant band can pull a mark far out, and the centre too.", "Densities of states are of both spins, and are converged to about 5%, except beside narrow peaks and in dips. Those at the Fermi level are averaged over about 0.1 eV, so beside a steep edge they take in its tail.", "The rest of the states lies in shells that aren't named, such as most elements' outer s, or in no orbital, as between the atoms. Most metals' empty p shells aren't projected on, so their neighbours' counts and shares take in part of that weight.", "The empty d shell of Ca is projected on for the shares, and not for the counts.", "The d shell of Ca is wide enough to take in part of the neighbours' states, so its weight at the Fermi level can be too high."], "values": {"filled_shells": {"Rh 4d": {"electrons_per_atom": 8.6, "centre_eV": -2.13, "lower_mark_eV": -3.9, "upper_mark_eV": -1.0}, "Zn 3d": {"electrons_per_atom": 10.0, "centre_eV": -7.08, "lower_mark_eV": -7.2, "upper_mark_eV": -6.7}, "Ga 4s": {"electrons_per_atom": 1.3, "centre_eV": -6.69, "lower_mark_eV": -8.0, "upper_mark_eV": -2.9}, "Ga 4p": {"electrons_per_atom": 2.3, "centre_eV": -2.82, "lower_mark_eV": -4.9, "upper_mark_eV": -0.6}}, "states_at_the_fermi_level_per_eV_per_atom": 0.32, "mean_states_per_eV_per_atom_in_ranges_from_the_fermi_level": {"−1.5 to 0 eV": 0.9, "−0.3 to 0 eV": 0.42, "0 to 0.3 eV": 0.27, "0 to 1.5 eV": 0.38}, "shares_at_the_fermi_level_percent": {"Rh 4d": 42, "Ga 4p": 30, "Ca 3d": 10, "Ga 4s": 5, "the rest": 13}, "states_at_the_fermi_level_per_eV_per_atom_of_its_element": {"Ca 3d": 0.16, "Rh 4d": 0.33, "Zn 3d": 0.011, "Ga 4s": 0.058, "Ga 4p": 0.31}}, "structure": {"cell": {"a": 4.272, "c": 9.841}, "sites": [["Ca", "2g", 0, 0.5, 0.2407], ["Rh", "1a", 0, 0, 0], ["Rh", "1b", 0.5, 0.5, 0], ["Rh", "2g", 0, 0.5, 0.6265], ["Zn", "1c", 0.5, 0.5, 0.5], ["Ga", "1d", 0, 0, 0.5], ["Ga", "2g", 0, 0.5, 0.8755]], "relaxed_in": "r²SCAN", "starting_structure": "a calculated one from the Alexandria database"}, "ground_state": {"method": "r²SCAN", "program": "our DFT code", "energy_above_hull_meV_per_atom": 28, "magnetic_order": "none"}, "notes_on_the_results": {"notes": ["Within 1.5 eV of the Fermi level the density of states, per eV and atom and averaged over about 0.1 eV, is highest (2.20) at −1.40 eV. It stays above half of that from −1.88 to −1.07 eV, which reaches beyond those 1.5 eV. Within 1.5 eV of the Fermi level it is lowest (0.27) at +0.15 eV."]}, "run_times": {"this_property": ["Our DFT code, r²SCAN single point with density of states, 2 runs (10 atoms, 256 k-points, 1,575-point k-mesh for the density of states): 26 s each on 16 vCPUs (AMD EPYC).", "Of these, the runs added for the analysis of the shells (methods run: r²SCAN) used 6.9 vCPU-minutes.", "Of these, the runs added for the analysis of the Fermi level (methods run: r²SCAN) used 6.9 vCPU-minutes.", "A calculation may also rest on runs that weren't added for it."]}}